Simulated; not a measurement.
{"material": "amorphous In₂₀Te₈₀", "nominal_atomic_percent": {"In": 20.0, "Te": 80.0}, "how_its_cells_were_made": "A learned potential (a NEP) cooled 6 melts of about 100 atoms (starting temperature 1200 K) at 0.7 K/ps, under 0.3 GPa, and another, PET-MAD, annealed them. VASP, in r²SCAN+rVV10 without spin, then relaxed each glass's atoms and volume at 0 K. The melts were cooled under a load, which was chosen to bring six trial glasses near their measured densities. So fast a quench leaves more disorder than a real glass has, and the composition may really crystallise or unmix.", "cell": "Number 2 of 6. One cell's values scatter about the glass's.", "atoms_in_the_cell": {"In": 20, "Te": 80}, "structure": {"method": "A learned potential's quench, last relaxed in r²SCAN+rVV10 by our DFT code.", "cubic_cell_side_angstrom": 15.399, "positions_angstrom": {"In": [[9.16, 2.76, 3.5], [9.06, 3.99, 13.97], [9.48, 10.69, 0.51], [0.43, 5.27, 11.28], [8.55, 13.76, 3.29], [10.16, 1.34, 10.24], [14.81, 12.58, 8.25], [5.79, 8.05, 15.02], [12.94, 2.14, 12.95], [10.97, 14.07, 7.35], [15.07, 4.49, 7.35], [1.58, 3.46, 3.48], [3.99, 0.68, 3.95], [12.96, 13.11, 4.27], [10.93, 5.47, 6.74], [7.0, 14.71, 8.1], [8.79, 6.58, 2.33], [11.63, 6.9, 12.6], [13.33, 7.61, 9.38], [6.67, 0.74, 13.41]], "Te": [[1.15, 0.95, 4.58], [6.31, 3.45, 13.81], [14.03, 10.56, 3.67], [1.52, 6.43, 8.68], [9.25, 0.94, 7.59], [0.63, 13.77, 10.52], [2.36, 11.77, 11.34], [3.15, 8.86, 14.39], [6.17, 12.17, 2.85], [13.11, 5.29, 3.42], [3.93, 13.21, 13.4], [6.81, 9.98, 11.98], [9.3, 6.84, 14.14], [12.98, 7.21, 1.06], [12.26, 2.95, 6.36], [7.37, 13.43, 10.68], [2.99, 14.25, 7.58], [9.17, 15.15, 12.46], [1.51, 11.19, 6.97], [0.81, 3.61, 0.8], [13.09, 8.95, 13.93], [0.77, 2.39, 10.45], [10.6, 12.71, 9.76], [8.15, 8.39, 6.46], [4.26, 13.41, 5.1], [1.04, 11.79, 4.31], [6.97, 4.31, 7.6], [6.71, 12.21, 6.79], [10.74, 8.23, 10.27], [5.96, 6.5, 1.94], [7.3, 0.75, 4.08], [9.82, 9.15, 2.82], [2.39, 12.3, 0.92], [13.09, 13.96, 13.39], [1.75, 6.31, 0.11], [8.77, 6.48, 8.57], [13.6, 4.86, 13.17], [13.65, 2.82, 2.16], [14.91, 0.52, 14.11], [12.85, 4.82, 9.07], [4.04, 7.25, 10.97], [8.79, 10.72, 8.17], [14.15, 8.7, 6.92], [5.64, 9.15, 9.41], [12.89, 0.9, 10.44], [4.14, 9.28, 5.23], [4.46, 11.71, 9.0], [0.32, 11.93, 14.63], [3.13, 9.73, 1.68], [13.68, 14.63, 6.62], [14.11, 14.63, 2.18], [11.66, 1.49, 4.07], [6.59, 7.21, 12.36], [11.02, 10.75, 13.55], [4.39, 3.58, 4.09], [10.3, 12.45, 5.1], [4.77, 1.0, 7.9], [5.85, 14.56, 0.24], [12.62, 10.85, 8.36], [0.32, 5.68, 4.78], [3.01, 5.23, 6.62], [9.45, 4.01, 10.92], [5.28, 6.98, 6.44], [8.62, 5.14, 4.89], [9.86, 13.49, 0.85], [5.28, 3.61, 1.36], [6.85, 10.63, 14.99], [10.54, 1.57, 14.37], [10.05, 4.31, 1.32], [2.88, 4.89, 12.76], [3.83, 0.91, 1.0], [6.69, 3.78, 10.34], [13.16, 12.64, 0.5], [3.51, 2.88, 10.88], [15.36, 8.1, 11.2], [0.11, 8.14, 1.53], [6.65, 9.63, 3.91], [11.92, 7.83, 5.52], [0.91, 1.98, 7.61], [4.99, 14.88, 11.42]]}}, "density": {"method": "The volume that VASP's r²SCAN+rVV10 gave after the learned potential's quench.", "known_error": "It was about 4% under the measured density in 32 chalcogenide glasses and films.", "g_per_cm3": 5.69}, "thermal_conductivity": {"method": "Calculated by the harmonic theory of Allen and Feldman, in r²SCAN+rVV10 without spin, by our plane-wave PAW DFT code. That relaxed the cell's atoms again at its volume, to 0.003 eV/Å, and found its force constants by perturbation theory, at 300 eV and Γ. They were interpolated to 4×4×4 wavevectors, with the long-ranged forces of the Born charges. A mode's diffusivity sums its couplings to the others by the heat flux, and we gave that sum's delta function a Gaussian's standard deviation of 0.26 meV, which is four spacings of the lower half of the modes. The modes have Bose–Einstein statistics, and the structure is frozen at every temperature. Anharmonicity, the long free paths of sound waves, any electrons' heat and a film's interfaces are left out.", "known_error": "It usually reads low, and it failed its check on changes. For about 35 chalcogenide glasses and films at room temperature, it gave a median of about 0.75 of the measured value, and 0.6 to 1.15 for eight in ten. Most bulk selenides read about 0.7, as did Ge₂Sb₂Te₅, the best-measured film, while one laboratory's films and two Te-rich glasses mostly read high. It followed the changes among bulk Ge–Ga–Se glasses, but among like tellurides it did worse than assuming none. Other temperatures are unchecked, and many such glasses soften or crystallise below 600 K.", "at_300_k_w_per_m_k": 0.135, "along_x_y_and_z_at_300_k_w_per_m_k": [0.134, 0.121, 0.15], "by_temperature_w_per_m_k": {"100 K": 0.127, "150 K": 0.132, "200 K": 0.134, "250 K": 0.135, "300 K": 0.135, "400 K": 0.136, "500 K": 0.136, "600 K": 0.136}}, "dielectric_response": {"method": "Perturbation theory in r²SCAN+rVV10 by our DFT code, on one shifted k-point, with the ions' part from the harmonic modes at Γ. One soft mode can dominate that part in a cell.", "known_error": "These weren't checked against measurements, and defect levels in a quenched cell's gap can inflate them. In 99 chalcogenide cells the electronic constant was a median 6% above that of a method in VASP, and the static one 9%. In this cell, the program warned that the k-points may be too few for this response.", "electronic_dielectric_constant": 16.0, "static_dielectric_constant": 43.3, "mean_born_charges_e": {"In": 3.01, "Te": -0.75}}, "run_times": ["r²SCAN+rVV10 relaxation, perturbation theory with a field and Allen–Feldman sums in our DFT code (100 atoms): 3,024 s on 16 vCPUs (AMD EPYC)."]}